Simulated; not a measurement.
{"formula": "LaYAs2", "space_group": "P4/mmm", "property": "band gap", "method": {"name": "HSE06, without phonons or spin–orbit coupling", "program": "dft", "known_error": "In our tests HSE06 closed several narrow gaps, of up to 0.3 eV, and an optical one of 0.75 eV. A zero can also be false where the real crystal has a lower symmetry."}, "caution": "The crystal's structure or ground state is in some doubt; see the notes after the results.", "structure": {"cell": {"a": 4.248, "c": 5.998}, "sites": [["La", "1a", 0, 0, 0], ["Y", "1d", 0.5, 0.5, 0.5], ["As", "1b", 0, 0, 0.5], ["As", "1c", 0.5, 0.5, 0]], "relaxed_in": "r²SCAN+rVV10", "starting_structure": "a calculated one from the Alexandria database"}, "values": {"band_gap_eV": 0.0}, "ground_state": {"method": "r²SCAN+rVV10", "program": "dft", "energy_above_hull_meV_per_atom": 48, "band_gap_eV": 0.0, "magnetic_order": "none"}, "notes_on_the_results": {"notes": ["The valence and conduction bands overlap, by at least 0.19 eV.", "The remaining notes are on the crystal's structure and ground state.", "Another structure of this formula, one from Alexandria in space group R-3m, lies 36 meV per atom below the crystal."]}, "run_times": {"this_property": ["HSE06 single point with band energies (4 atoms, 245 k-points, bands at 5 k-points): 15 s on 16 vCPUs (AMD EPYC)."]}}